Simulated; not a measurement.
{"formula": "CdSiP2", "space_group": "I-42d", "property": "an insulator's quasiparticle gap, as photoemission measures it", "method": {"name": "G₀W₀, starting from the crystal as relaxed in r²SCAN", "program": "dft", "settings": {"start": "r²SCAN"}, "as_run": ["G₀W₀ from r²SCAN, by the DFT code, on the structure that r²SCAN relaxed in the DFT code, with the screening's full dependence on frequency and without spin–orbit coupling or phonons."], "by_quantity": ["band gap, least direct gap: G₀W₀ from r²SCAN"], "in_general": "One step of many-body perturbation theory corrects a starting functional's band edges for screened exchange and correlation. Excitons, phonons and spin–orbit coupling, which usually lower absorption edges, are left out. Started from r²SCAN it averaged 0.1 eV above 24 simple solids' measured gaps, and started from HSE06 0.3, scattering by 0.2. From r²SCAN, shallow filled d levels left gaps too narrow, by 1.4 eV in CuCl and 0.5 in ZnO, probably partly because our basis is incomplete. The DFT code calculates the quasiparticle levels. Our own scripts extrapolate them in plane waves and k-points, interpolate the corrections onto the crystal's denser bands, and for heavy atoms may estimate spin–orbit coupling from its effect in r²SCAN."}, "notes": ["G₀W₀ from r²SCAN, by the DFT code, on the structure that r²SCAN relaxed in the DFT code, with the screening's full dependence on frequency and without spin–orbit coupling or phonons."], "values": {"band_gap_by_G₀W₀_from_r²SCAN_in_eV": 2.12, "least_direct_gap_by_G₀W₀_from_r²SCAN_in_eV": 2.12, "excess_of_the_least_direct_gap_over_the_band_gap_by_G₀W₀_from_r²SCAN_in_eV": 0}, "structure": {"cell": {"a": 5.696, "c": 10.476}, "sites": [["Cd", "4a", 0, 0, 0], ["Si", "4b", 0, 0, 0.5], ["P", "8d", 0.2963, 0.25, 0.125]], "relaxed_in": "r²SCAN", "starting_structure": "a calculated one from the Open Quantum Materials Database"}, "notes_on_the_results": {"notes": ["Band gap by G₀W₀: 2.12 eV, direct, at Γ.", "In r²SCAN, G₀W₀'s two edge states lie 1.60 eV apart. With bare exact exchange in place of r²SCAN's exchange and correlation they would lie 6.8 eV apart, so screening takes back 4.7 eV. The quasiparticles' weights Z are 0.77 at the top and 0.80 at the bottom.", "Convergence: 64 k-points, with the screening and the empty bands cut off at 100 eV, give an unconverged 1.94 eV. Extrapolating the mesh, from 32 and 64 points, changes that by +0.01 eV. Extrapolating the basis, by runs with harder PAW files and cutoffs of up to 260 eV on a coarser mesh, and by a remainder that is fitted to higher cutoffs in small cells, changes it by +0.16 eV. The numerical error is about ±0.06 eV, mostly from the basis.", "Spin–orbit coupling changes r²SCAN's gap by under 0.02 eV."], "on_the_method": {"caveats": ["The numerical error is about ±0.06 eV, mostly from the basis."], "uncertainty_of_the_calculation": {"band gap": "0.06 eV"}}}, "run_times": {"this_calculation": ["G₀W₀@r²SCAN quasiparticle energies with their ground state, 7 runs (8 atoms): from 26 s (4 k-points, 420 bands, 100 eV screening cutoff) to 8.5 min (4 k-points, 1,652 bands, 260 eV screening cutoff) on 4 vCPUs, summing to 20 min.", "r²SCAN single point with band energies, 3 runs (8 atoms, 75 k-points): from 4 s (bands at 3 k-points) to 7 s (bands at 5 k-points) on 4 vCPUs, summing to 17 s.", "r²SCAN+SOC single point with band energies (8 atoms, 75 k-points, with a search for the band edges over many further k-points): 24 s on 16 vCPUs (AMD EPYC).", "Together these used 89 vCPU-minutes."]}}